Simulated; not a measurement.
{"formula": "MgZnSe2", "space_group": "I-42d", "property": "point defect", "of": {"defect": "Mg on Zn's site"}, "method": {"name": "DD-RSH-CAM supercell at one k-point, with the atoms held where r²SCAN+rVV10 left them after a search in PBEsol, and corrected for its size", "program": "VASP 6.6.1, with our DFT code for the band gap and the permittivities, and pydefect 0.10.1 for the correction", "known_error": "This sort of defect wasn't checked systematically, but donors' levels deeper than 0.1 eV were 0.4 eV from measured ones on average, and anion vacancies' 0.2 eV."}, "notes": ["Charges from +2 to −2 were calculated, in a supercell of 48 atoms whose images lie 10.8 Å apart. There, at one mean-value k-point, away from Γ, VASP relaxed twelve defect structures with PBEsol, and then, with r²SCAN+rVV10, the best at each charge that the defect held. A relaxation stops, often at its first step in the second functional, once it is predicted to gain under 4 meV more in the first or 8 meV in the second, and that gain is counted. One that runs out of steps may have up to 50 meV left. The size correction (after Kumagai and Oba) uses a static permittivity of 7.8 to 7.9 by axis.", "An electron that might trap itself beside it wasn't sought. Only the nearest neighbours are listed, so longer bonds may be left out.", "The remaining notes are on the crystal's structure and ground state.", "The gap in r²SCAN+rVV10 is typically 20 to 30% too narrow, by our tests."], "caution": "Some of these results are doubtful; see the notes after them.", "structure": {"cell": {"a": 5.8, "c": 11.514}, "sites": [["Mg", "4a", 0, 0, 0], ["Zn", "4b", 0, 0, 0.5], ["Se", "8d", 0.2657, 0.25, 0.125]], "relaxed_in": "r²SCAN+rVV10", "starting_structure": "a calculated one from the Alexandria database"}, "values": {"host_band_gap_eV": 3.84, "stable_charges": [0], "transition_levels": []}, "ground_state": {"method": "r²SCAN+rVV10", "program": "our DFT code", "energy_above_hull_meV_per_atom": 25, "magnetic_order": "none"}, "notes_on_the_results": {"notes": ["VASP then ran DD-RSH-CAM on two of the defect's structures and on the perfect cell, with the atoms held. Those are the states that were stable in r²SCAN or might become so, and the hybrid hasn't tested any other charge. The valence-band top is the perfect cell's highest level, moved by r²SCAN's step from its k-point to the true top, and the gap of 3.8 eV is DD-RSH-CAM's by our DFT code. DD-RSH-CAM's share of exact exchange falls from 100% at short range to 19% at long range, which is the inverse of the crystal's electronic permittivity, and is half way between at 0.4 Å.", "The defect is neutral at every Fermi level, with no level found in the gap. No positive state was found to be stable in the gap (though the crossing (+2/0) lies only 0.09 eV inside the valence band). No negative state was found to be stable in the gap.", "Counting from the valence-band top, the study from r²SCAN+rVV10's energies, in HSE06's gap of 3.1 eV, has no level in the gap.", "At a charge of 0, it has 4 Se at 2.55 Å, where Zn had 4 Se at 2.45 Å.", "At a charge of +2, DD-RSH-CAM leaves a force of 0.7 eV/Å, net of any in the perfect cell, on an atom of a localised state that misses being stable by 0.18 eV, so that state might gain up to some tenths of an eV by relaxing.", "Another form of this crystal is 1 meV per atom lower, so this one may be unstable to a distortion that this supercell can't hold."]}, "run_times": {"this_property": ["Our DFT code, r²SCAN DFPT permittivity and Born charges with their ground state (8 atoms, 75 k-points, further k-points of its own for the field's response): 34 s on 4 vCPUs (AMD EPYC).", "Our DFT code, RPA@r²SCAN dielectric matrix at one q-point with its ground state (8 atoms, 4 k-points, 808 empty bands, 150 eV screening cutoff): 17 s on 16 vCPUs (AMD EPYC).", "Our DFT code, DD-RSH-CAM single point (8 atoms, 75 k-points): 50 s on 16 vCPUs (AMD EPYC).", "Our DFT code, r²SCAN single point, 2 runs (8 atoms): 7 s (75 k-points) and 12 s (200 k-points) on 4 vCPUs (AMD EPYC).", "Our DFT code, r²SCAN single point with band energies, 3 runs (8 atoms): from 9 s (75 k-points, bands at 3 k-points) to 16 s (75 k-points, bands at 49 k-points) on 4 vCPUs (AMD EPYC), summing to 34 s.", "Our DFT code, HSE06 single point (8 atoms, 75 k-points): 32 s on 16 vCPUs (AMD EPYC).", "Our DFT code, r²SCAN DFPT Γ-point phonons, permittivity and Born charges with their ground state (8 atoms, 75 k-points, further k-points of its own for the field's response): 28 s on 16 vCPUs (AMD EPYC).", "pydefect, finite-size charge corrections, 15 runs: 2 to 4 s each on 4 vCPUs (AMD EPYC), summing to 50 s.", "Its runs, timed or not, include those on the perfect crystal, and the semilocal search for the defect's structures."]}}